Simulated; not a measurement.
{"formula": "SrBiO3", "space_group": "R-3", "property": "phonon spectrum", "method": {"name": "harmonic phonons by finite displacements in r²SCAN", "program": "Our DFT code for the forces and phonopy 4.13 for the interpolation, with our own scripts for the force constants and sums", "known_error": "In our tests of r²SCAN, 11 of 136 crystals with a measured structure had an imaginary mode, and in 7 crystals whose lowest mode was at 20i to 73i cm⁻¹, VASP's lay within 9 cm⁻¹ of it."}, "notes": ["The force constants are from frozen waves at 4 distinct wavevectors, on a superlattice that is at least 12 Å across.", "The LO–TO splitting is from Born charges and ε∞ found by perturbation theory in our DFT code with r²SCAN.", "The optical frequencies at Γ are without the shift of the longitudinal modes.", "The zone's boundary is listed only where a wave doubles the cell.", "The dispersion's lines are in the reciprocal axes of the conventional cell, and run from Γ up to the wave that doubles the primitive cell. A point with * is interpolated, which is least sure for the lowest branches, and can make a real mode imaginary. At ζ = 0 the longitudinal modes have their shift for that direction. A mode with * that lies below the lowest calculated one may be the interpolation's own error.", "A negative frequency is an imaginary one.", "Wavevectors q are in the reciprocal axes of the conventional cell.", "The vibrations are calculated without spin–orbit coupling, which can shift them with such heavy atoms."], "caution": "Some of these results are doubtful; see the notes after them.", "values": {"has_imaginary_modes": true, "most_imaginary_frequency_cm-1": -22, "most_imaginary_at": "q = (1/2, 0, 1/2)", "highest_frequency_cm-1": 585, "optical_frequencies_at_gamma_cm-1": [64, 64, 64, 81, 103, 103, 130, 130, 134, 177, 177, 186, 186, 223, 280, 287, 292, 292, 298, 362, 362, 447, 447, 449, 490, 490, 549], "highest_longitudinal_frequency_at_gamma_cm-1": 557, "frequencies_at_zone_boundary_cm-1": {"q = (1/2, 0, 1/2)": [-22, 34, 51, 51, 73, 75, 98, 98, 106, 123, 141, 145, 157, 170, 198, 216, 239, 250, 274, 308, 315, 323, 348, 374, 391, 402, 510, 515, 544, 570], "q = (0, 0, 3/2)": [4, 4, 63, 77, 87, 87, 114, 114, 130, 146, 159, 159, 161, 161, 195, 195, 202, 284, 332, 332, 332, 332, 333, 344, 370, 370, 509, 509, 534, 572], "q = (0, 1/2, 1)": [30, 51, 57, 68, 78, 87, 89, 101, 110, 127, 129, 129, 146, 159, 201, 223, 238, 264, 283, 287, 313, 331, 364, 387, 441, 445, 455, 496, 564, 581]}, "dispersion_cm-1": {"(ζ, 0, 0)": {"ζ = 0": [0, 0, 0, 64, 64, 64, 81, 103, 117, 130, 134, 163, 177, 177, 186, 186, 223, 280, 287, 292, 298, 352, 362, 362, 447, 449, 490, 490, 549, 557], "ζ = 3/8*": [-31, 37, 54, 59, 70, 83, 96, 106, 110, 117, 129, 140, 158, 167, 198, 215, 238, 251, 281, 299, 311, 333, 363, 370, 403, 415, 493, 508, 555, 571], "ζ = 3/4*": [36, 50, 57, 67, 72, 77, 101, 106, 114, 126, 136, 153, 169, 172, 197, 212, 221, 272, 285, 301, 313, 340, 353, 374, 388, 430, 453, 522, 555, 573], "ζ = 3/2": [30, 51, 57, 68, 78, 87, 89, 101, 110, 127, 129, 129, 146, 159, 201, 223, 238, 264, 283, 287, 313, 331, 364, 387, 441, 445, 455, 496, 564, 581]}, "(ζ, ζ, 0)": {"ζ = 0": [0, 0, 0, 64, 64, 64, 81, 103, 117, 130, 134, 163, 177, 177, 186, 186, 223, 280, 287, 292, 298, 352, 362, 362, 447, 449, 490, 490, 549, 557], "ζ = 5/24*": [-20, 31, 48, 62, 69, 80, 92, 104, 114, 117, 135, 142, 151, 173, 205, 207, 236, 253, 282, 298, 307, 337, 358, 378, 394, 441, 465, 515, 558, 572], "ζ = 1/3*": [31, 45, 50, 61, 71, 81, 92, 102, 108, 116, 130, 138, 159, 169, 212, 217, 240, 251, 276, 299, 309, 330, 364, 379, 402, 439, 454, 514, 564, 578], "ζ = 1/2": [30, 51, 57, 68, 78, 87, 89, 101, 110, 127, 129, 129, 146, 159, 201, 223, 238, 264, 283, 287, 313, 331, 364, 387, 441, 445, 455, 496, 564, 581]}, "(0, 0, ζ)": {"ζ = 0": [0, 0, 0, 64, 64, 81, 102, 103, 103, 130, 130, 165, 177, 177, 186, 186, 247, 280, 292, 292, 298, 330, 362, 362, 447, 447, 490, 490, 549, 554], "ζ = 3/4*": [-16, -16, 60, 70, 70, 81, 99, 118, 118, 138, 138, 162, 172, 172, 192, 192, 218, 290, 303, 303, 311, 338, 354, 354, 404, 404, 506, 506, 539, 566], "ζ = 7/8*": [-16, -16, 60, 74, 74, 85, 100, 118, 118, 142, 142, 161, 171, 171, 193, 193, 213, 289, 307, 307, 317, 340, 351, 351, 395, 395, 507, 507, 538, 568], "ζ = 3/2": [4, 4, 63, 77, 87, 87, 114, 114, 130, 146, 159, 159, 161, 161, 195, 195, 202, 284, 332, 332, 332, 332, 333, 344, 370, 370, 509, 509, 534, 572]}}, "density_of_states": {"bin_width_cm-1": 40, "percent_of_modes": [4, 13, 14, 11, 7, 8, 5, 8, 6, 6, 5, 3, 4, 2, 5], "percent_imaginary": 0.7}, "mean_frequency_cm-1": null, "zero_point_energy_meV_per_atom": null, "vibrational_entropy_J_per_K_mol_atoms": null, "isochoric_heat_capacity_J_per_K_mol_atoms": null}, "structure": {"cell": {"a": 6.104, "c": 14.571}, "sites": [["Sr", "6c", 0, 0, 0.2382], ["Bi", "3a", 0, 0, 0], ["Bi", "3b", 0, 0, 0.5], ["O", "18f", 0.0258, 0.4198, 0.7513]], "relaxed_in": "r²SCAN", "starting_structure": "a guess, made by putting other elements into another crystal's structure, and relaxing or resizing it with learned potentials"}, "ground_state": {"method": "r²SCAN", "program": "our DFT code", "energy_above_hull_meV_per_atom": 23, "magnetic_order": "none"}, "notes_on_the_results": {"notes": ["There are imaginary modes at 1 of the 4 wavevectors that were calculated. The lowest calculated mode is 22i cm⁻¹ at q = (1/2, 0, 1/2). It has 70% of its kinetic energy on O and 26% on Sr. O moves furthest. So the crystal would probably distort at 0 K, unless zero-point motion prevents it. Heat can make such a structure stable, which harmonic phonons can't show.", "The sums over the modes don't count as values, since they need every mode to be real. With every imaginary mode, which is 0.7% of all, taken as a real one of the same size, the sums over the zone give a mean frequency of 240 cm⁻¹, a zero-point energy of 44.6 meV per atom, and at 298 K an entropy of 30.2 and a heat capacity of 21.7 J/(K·mol of atoms). The lowest gap in the spectrum runs from 178 to 186 cm⁻¹.", "The remaining notes are on the crystal's structure and ground state.", "The crystal lies 23 meV per atom above another structure of this formula, a measured one (COD 1008815) in space group P2_1/c.", "At its size, the gap in r²SCAN is typically 20 to 40% too narrow, by our tests, and can be under half the real one."]}, "run_times": {"this_property": ["Our DFT code, r²SCAN single point (10 atoms, 400 k-points): 23 s on 4 vCPUs (AMD EPYC).", "Our DFT code, r²SCAN single point, 50 runs: from 11 s (10 atoms, 400 k-points) to 40 s (20 atoms, 200 k-points) on 16 vCPUs (AMD EPYC), summing to 21 min.", "Our DFT code, r²SCAN DFPT permittivity and Born charges with their ground state (10 atoms, 98 k-points, further k-points of its own for the field's response): 33 s on 16 vCPUs (AMD EPYC).", "phonopy, phonon spectrum and thermal properties from given force constants (10 atoms): 2 s on 4 vCPUs (Intel Xeon).", "phonopy, phonon density of states from given force constants (10 atoms): 1 s on 4 vCPUs (Intel Xeon).", "phonopy, phonon dispersion from given force constants (10 atoms): 1 s on 4 vCPUs (Intel Xeon).", "Together these used 5.8 vCPU-hours."]}}